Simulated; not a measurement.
{"material": "amorphous SiO₂/largely crystalline HfO₂ with an oxide layer of 75% Pr and 25% P", "family": "dipole layers between amorphous silica and largely crystalline hafnia", "design": {"dopant": "Pr", "codopant": "P", "share": 25}, "added_cations_1e14_per_cm2": {"P": 1.81, "Pr": 5.44}, "method": "Learned potentials made this structure. NEP89 quenched the two films, and PET-MAD relaxed them, and then, with every mass set to 25 u, melted the middle of the stack at 5000 K, held it at 3200 K for 4.5 ps, cooled it to 1400 K in 9 ps and then to 100 K, and relaxed it. r²SCAN in our DFT code at 500 eV (PAW, Γ point, dipole correction) then relaxed it for up to 12 steps, towards 0.12 eV/Å. Atoms tagged 0 stayed where the potentials put them, and those tagged 2 moved as one body. The undoped stacks' and crystalline oxides' values were calculated beforehand in our DFT code, with the same PAW files. A threshold shift is the vacuum step of a blank, which is the same stack with a layer of HfO₂, less this stack's. The learned potential is poor for open 4f shells, so it melted La in place of Pr, and only the DFT relaxation tells the two apart. There Pr is trivalent, with its 4f electrons held in the core, so their levels are left out of the gap. In trials with P alone, no chain of bonds joined the silica to the hafnia in 3 of 16 cells. The shift of such a cell is that of two separate faces with the oxide between them, and not of a bonded gate stack.", "check_against_measurements": "This method missed its check: for six elements, differences between mean shifts were 0.32 V off, where 0.25 was allowed and predicting no change gives 0.44. That supports a large change's direction, and not its size. The other quantities are unchecked. No measured shift was compared for P. No measured shift was compared for Pr.", "limits": "There is no silicon channel, gate metal or fixed charge, and the layer was put at the interface by hand. The potentials have no explicit long-range electrostatics. PET-MAD's energies favour large dipoles more than r²SCAN's do, so it probably exaggerates differences between layers. The slab's free faces can set its gap. The melt's height is fixed by an assumed volume for each oxide, which the added thickness mostly repeats.", "note": "This is one small glass. Its step scatters from glass to glass by 0.6 to 1.2 V, depending on the layer, so only the mean of many is a prediction. A state's shares are as our DFT code divides it among the atoms, and another division would give other shares.", "caution": "Some of these results are doubtful; see the notes after them.", "zero_of_the_shifts": "The blank only adds HfO₂ to HfO₂, which should shift nothing, yet its vacuum step lies 0.26 ± 0.05 V from that of the stack with no layer, for an unknown cause. So the zero of these shifts is unsure by about that much, and those from the blank were mostly more negative than the measured ones.", "threshold_shift_of_all_cells_V": {"mean": -0.484, "standard_error": 0.085, "cells": 127, "mean_from_the_stack_with_no_layer": -0.223}, "r2SCAN": {"vacuum_step_hafnia_less_silica_eV": -0.309, "slab_gap_eV": 3.998, "highest_filled_state_shares": {"O": 0.96, "Si": 0.0, "Hf": 0.04, "Pr": 0.0, "P": 0.0}, "lowest_empty_state_shares": {"O": 0.47, "Si": 0.01, "Hf": 0.47, "Pr": 0.05, "P": 0.0}, "threshold_shift_V": -0.689, "largest_force_left_eV_per_angstrom": 0.099, "dopants": {"P": {"effective_coordination_number": 3.96, "oxygen_bond_angstrom": 1.544, "share_of_its_oxygens_on_Si": 0.0, "share_of_its_oxygens_on_Hf": 0.62}, "Pr": {"effective_coordination_number": 6.18, "oxygen_bond_angstrom": 2.434, "share_of_its_oxygens_on_Si": 0.42, "share_of_its_oxygens_on_Hf": 0.48}}, "Si_O_Si_bridges": 44, "oxygens_on_one_Si": 8, "O_O_bonds": 0}, "structure_from_the_learned_potentials": {"cell_angstrom": [10.5, 10.5, 30.0], "elements": "O O Si Si Si Si O Si O O O Si O O O O O O O O Si Si Si Si O O O O O O O Si O O O O O O Si O Si O O O Si Si Si Si O O Si Si Si O O O Si O O O O O O Si Si Si O O O O O O Hf O O O Hf O Hf O O Hf Hf O Hf O O O O Hf O Hf Hf O O O O O O O O O O O O O O O O Hf O O Hf Hf O Hf O O O O Hf Hf Hf O Hf Hf Hf Hf O O O O O O Hf O O O O Hf Hf O O Hf Pr O O O O O O Pr Pr Pr O O O O O P Pr O Pr O P O", "tags": "0100001111100111010100100100001000100110110110111110111110110001001100001121112222212221222111221122212121111112122221121212122112112221121121211111111111111111111111", "positions_angstrom": [[1.488, 1.186, 7.078], [3.695, 1.193, 10.39], [5.208, 3.607, 6.422], [2.001, 6.512, 8.643], [0.108, 1.765, 7.773], [2.524, 10.424, 6.852], [0.172, 3.254, 11.449], [7.969, 0.55, 12.069], [2.896, 2.786, 12.637], [3.758, 0.403, 12.924], [5.44, 3.877, 12.322], [10.142, 4.735, 8.073], [2.964, 9.984, 8.371], [7.513, 9.774, 11.198], [5.254, 9.464, 9.878], [9.835, 8.569, 13.645], [0.076, 7.246, 5.279], [1.235, 7.486, 15.351], [6.92, 10.474, 6.291], [8.38, 0.211, 13.59], [5.449, 0.636, 6.625], [6.545, 5.991, 6.564], [4.875, 5.377, 11.835], [3.738, 6.014, 6.287], [5.057, 3.62, 8.039], [6.558, 3.62, 9.967], [7.717, 6.801, 5.808], [5.443, 2.107, 5.946], [2.614, 6.814, 5.455], [1.752, 9.341, 5.921], [2.226, 7.095, 10.132], [5.653, 4.68, 9.102], [9.348, 0.839, 7.264], [1.266, 7.563, 7.647], [7.174, 7.556, 10.137], [9.539, 5.99, 7.252], [3.376, 6.123, 7.872], [3.465, 8.505, 12.017], [9.534, 4.378, 11.025], [9.103, 8.836, 6.394], [3.411, 9.381, 13.418], [0.343, 1.699, 9.348], [10.342, 3.314, 7.292], [9.285, 1.09, 11.319], [6.756, 3.266, 11.517], [9.23, 7.217, 6.208], [2.956, 1.376, 11.868], [8.523, 9.294, 14.421], [4.743, 5.388, 10.217], [9.259, 4.406, 9.424], [0.196, 1.694, 10.937], [4.172, 0.146, 9.25], [2.6, 7.197, 11.691], [8.154, 4.022, 11.861], [10.041, 5.716, 11.697], [1.336, 7.23, 12.726], [0.887, 8.226, 14.001], [7.96, 9.428, 8.488], [1.418, 0.896, 11.596], [6.835, 1.723, 11.966], [6.523, 4.466, 5.996], [3.907, 4.44, 5.859], [3.986, 0.092, 6.105], [6.888, 9.085, 9.79], [1.427, 7.761, 6.03], [8.323, 10.082, 7.062], [5.898, 6.359, 12.539], [3.325, 5.799, 12.21], [5.176, 6.732, 6.097], [1.083, 5.178, 8.683], [6.45, 5.825, 8.215], [5.37, 0.556, 8.244], [7.764, 4.138, 20.564], [5.474, 4.307, 15.926], [7.53, 4.257, 22.899], [2.123, 8.258, 20.552], [8.525, 8.252, 17.671], [9.182, 5.448, 21.028], [7.531, 8.038, 24.278], [0.536, 6.792, 22.696], [4.031, 4.263, 22.908], [5.781, 5.374, 23.182], [4.029, 8.041, 24.284], [2.288, 5.155, 21.101], [5.781, 0.13, 23.19], [0.531, 4.262, 22.908], [9.28, 1.492, 24.671], [4.541, 8.508, 18.919], [2.28, 1.497, 24.678], [4.03, 2.793, 24.302], [5.781, 1.494, 24.668], [3.004, 1.386, 18.288], [5.785, 6.721, 18.501], [5.758, 0.625, 14.752], [2.281, 9.189, 24.715], [2.28, 3.942, 24.721], [7.463, 2.589, 19.182], [2.962, 2.832, 16.904], [9.277, 3.938, 24.72], [0.533, 9.516, 22.898], [4.023, 1.544, 22.715], [7.13, 5.167, 18.935], [2.279, 6.747, 24.662], [2.015, 5.779, 18.082], [7.529, 1.54, 22.713], [8.286, 4.169, 16.632], [2.069, 10.051, 18.255], [4.664, 6.387, 20.258], [9.456, 6.39, 17.046], [6.57, 3.648, 17.518], [6.057, 1.769, 16.872], [4.019, 6.792, 22.698], [4.092, 8.198, 20.928], [0.532, 8.039, 24.283], [5.783, 9.185, 24.71], [2.281, 0.135, 23.196], [7.531, 9.512, 22.892], [6.986, 7.124, 16.896], [9.646, 0.106, 20.903], [4.029, 9.516, 22.898], [3.296, 4.841, 16.954], [0.53, 2.792, 24.303], [4.023, 4.402, 20.403], [9.282, 6.742, 24.65], [1.033, 2.284, 20.846], [9.281, 5.373, 23.182], [2.28, 5.379, 23.187], [6.047, 9.942, 19.138], [8.018, 10.336, 18.542], [5.784, 3.939, 24.721], [5.836, 4.224, 21.195], [2.704, 2.86, 19.832], [5.779, 6.745, 24.649], [0.532, 1.544, 22.716], [7.53, 2.79, 24.299], [2.038, 0.49, 21.048], [9.61, 2.922, 20.616], [9.279, 9.183, 24.708], [2.986, 4.723, 14.934], [9.015, 1.284, 19.438], [9.282, 0.129, 23.191], [4.389, 6.658, 16.916], [7.529, 6.786, 22.694], [0.903, 9.73, 19.886], [4.306, 2.66, 14.652], [0.524, 1.37, 19.043], [8.836, 9.336, 15.983], [4.715, 0.945, 19.038], [3.917, 0.491, 16.419], [10.202, 8.362, 18.94], [7.118, 8.071, 19.189], [5.881, 6.736, 14.976], [8.112, 7.128, 12.104], [0.585, 6.278, 19.876], [8.291, 5.888, 14.778], [1.827, 9.548, 13.862], [7.297, 8.381, 13.943], [4.729, 4.391, 18.469], [4.146, 8.598, 14.6], [9.106, 5.329, 15.955], [1.238, 4.754, 13.57], [10.387, 4.677, 15.399], [2.9, 8.448, 16.761], [5.974, 9.711, 16.942], [5.49, 0.458, 16.224], [5.564, 9.657, 21.058]]}, "structure_after_r2SCAN": {"cell_angstrom": [10.5, 10.5, 30.0], "elements": "O O Si Si Si Si O Si O O O Si O O O O O O O O Si Si Si Si O O O O O O O Si O O O O O O Si O Si O O O Si Si Si Si O O Si Si Si O O O Si O O O O O O Si Si Si O O O O O O Hf O O O Hf O Hf O O Hf Hf O Hf O O O O Hf O Hf Hf O O O O O O O O O O O O O O O O Hf O O Hf Hf O Hf O O O O Hf Hf Hf O Hf Hf Hf Hf O O O O O O Hf O O O O Hf Hf O O Hf Pr O O O O O O Pr Pr Pr O O O O O P Pr O Pr O P O", "tags": "0100001111100111010100100100001000100110110110111110111110110001001100001121112222212221222111221122212121111112122221121212122112112221121121211111111111111111111111", "positions_angstrom": [[1.488, 1.186, 7.078], [3.667, 1.252, 10.323], [5.208, 3.607, 6.422], [2.001, 6.512, 8.643], [0.108, 1.765, 7.773], [2.524, 10.424, 6.852], [0.104, 3.325, 11.432], [7.944, 0.633, 12.027], [2.85, 2.94, 12.495], [3.719, 0.558, 12.847], [5.412, 3.988, 12.309], [10.142, 4.735, 8.073], [2.964, 9.984, 8.371], [7.471, 9.855, 11.18], [5.24, 9.467, 9.876], [9.819, 8.605, 13.646], [0.076, 7.246, 5.279], [1.267, 7.773, 15.445], [6.92, 10.474, 6.291], [8.444, 0.322, 13.523], [5.449, 0.636, 6.625], [6.545, 5.991, 6.564], [4.856, 5.477, 11.781], [3.738, 6.014, 6.287], [5.057, 3.62, 8.039], [6.55, 3.639, 9.972], [7.717, 6.801, 5.808], [5.443, 2.107, 5.946], [2.614, 6.814, 5.455], [1.752, 9.341, 5.921], [2.151, 7.119, 10.126], [5.653, 4.68, 9.102], [9.348, 0.839, 7.264], [1.266, 7.563, 7.647], [7.206, 7.58, 10.157], [9.539, 5.99, 7.252], [3.376, 6.123, 7.872], [3.353, 8.669, 11.871], [9.49, 4.472, 10.993], [9.103, 8.836, 6.394], [3.359, 9.532, 13.278], [0.359, 1.755, 9.335], [10.342, 3.314, 7.292], [9.228, 1.166, 11.216], [6.737, 3.365, 11.539], [9.23, 7.217, 6.208], [2.92, 1.502, 11.781], [8.51, 9.416, 14.363], [4.709, 5.407, 10.172], [9.225, 4.427, 9.398], [0.152, 1.765, 10.911], [4.172, 0.146, 9.25], [2.55, 7.302, 11.672], [8.109, 4.189, 11.849], [10.055, 5.811, 11.62], [1.35, 7.282, 12.789], [0.887, 8.337, 14.027], [7.96, 9.428, 8.488], [1.38, 0.993, 11.58], [6.84, 1.832, 11.974], [6.523, 4.466, 5.996], [3.907, 4.44, 5.859], [3.986, 0.092, 6.105], [6.888, 9.093, 9.803], [1.427, 7.761, 6.03], [8.323, 10.082, 7.062], [5.87, 6.482, 12.449], [3.319, 5.923, 12.161], [5.176, 6.732, 6.097], [1.083, 5.178, 8.683], [6.45, 5.825, 8.215], [5.37, 0.556, 8.244], [7.665, 4.296, 20.351], [5.468, 4.509, 15.689], [7.429, 4.408, 22.674], [2.022, 8.427, 20.351], [8.45, 8.388, 17.528], [9.085, 5.596, 20.807], [7.43, 8.189, 24.053], [0.434, 6.943, 22.472], [3.929, 4.414, 22.684], [5.68, 5.525, 22.958], [3.927, 8.192, 24.059], [2.167, 5.267, 20.911], [5.68, 0.281, 22.966], [0.429, 4.413, 22.684], [9.179, 1.643, 24.446], [4.449, 8.698, 18.722], [2.178, 1.648, 24.454], [3.929, 2.944, 24.077], [5.679, 1.645, 24.444], [2.904, 1.595, 18.108], [5.694, 6.885, 18.318], [5.767, 0.785, 14.541], [2.179, 9.34, 24.49], [2.179, 4.093, 24.497], [7.374, 2.764, 18.95], [2.932, 3.001, 16.681], [9.176, 4.089, 24.495], [0.432, 9.667, 22.674], [3.922, 1.695, 22.491], [7.059, 5.339, 18.71], [2.178, 6.898, 24.437], [1.856, 5.668, 18.07], [7.428, 1.691, 22.488], [8.258, 4.31, 16.402], [1.984, 10.263, 18.054], [4.518, 6.565, 20.033], [9.336, 6.577, 16.727], [6.512, 3.835, 17.299], [5.955, 1.965, 16.644], [3.917, 6.943, 22.473], [3.985, 8.376, 20.727], [0.431, 8.19, 24.058], [5.681, 9.336, 24.485], [2.179, 0.286, 22.971], [7.429, 9.663, 22.667], [6.881, 7.314, 16.726], [9.572, 0.285, 20.661], [3.927, 9.668, 22.674], [3.15, 5.034, 16.809], [0.429, 2.944, 24.078], [3.908, 4.586, 20.163], [9.18, 6.893, 24.426], [0.93, 2.475, 20.645], [9.179, 5.524, 22.958], [2.179, 5.53, 22.962], [5.957, 10.126, 18.947], [7.921, 10.498, 18.362], [5.682, 4.09, 24.496], [5.727, 4.43, 20.95], [2.637, 2.999, 19.633], [5.677, 6.896, 24.424], [0.431, 1.695, 22.491], [7.429, 2.942, 24.074], [1.929, 0.667, 20.824], [9.488, 3.067, 20.432], [9.178, 9.334, 24.484], [2.913, 4.888, 14.785], [8.938, 1.471, 19.199], [9.181, 0.28, 22.967], [4.247, 6.819, 16.764], [7.427, 6.937, 22.47], [0.811, 9.905, 19.663], [4.228, 2.837, 14.579], [0.436, 1.584, 18.819], [8.809, 9.544, 15.917], [4.621, 1.114, 18.797], [3.848, 0.693, 16.132], [10.112, 8.49, 18.778], [7.015, 8.235, 19.023], [5.749, 6.885, 14.835], [8.125, 7.17, 12.181], [0.501, 6.476, 19.779], [8.087, 5.993, 14.531], [1.788, 9.676, 13.757], [7.269, 8.528, 13.894], [4.658, 4.561, 18.237], [4.15, 8.741, 14.408], [8.993, 5.489, 15.676], [1.248, 4.769, 13.312], [10.27, 4.915, 15.035], [3.034, 8.81, 16.576], [5.836, 9.882, 16.746], [5.436, 0.641, 15.993], [5.471, 9.836, 20.852]]}, "notes_on_the_results": {"known_limit": "Where our DFT code holds a lanthanide's 4f shell in the core, it uses pslibrary's PAW files with an added f projector. That projector was set by agreement with VASP, so a repeat in VASP isn't wholly independent. "}, "run_times": ["melt and quench of 2 cells with the learned potential PET-MAD, 64 runs (166 atoms): 2,110 to 5,185 s each on 4 vCPUs (AMD EPYC, Intel Xeon).", "r²SCAN relaxation in our DFT code, 127 runs (166 atoms): 153 to 1,042 s each on 16 vCPUs (AMD EPYC, Intel Xeon).", "HSE06 single point in our DFT code, 4 runs (166 atoms): 473 to 722 s each on 16 vCPUs (AMD EPYC)."]}